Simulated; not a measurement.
{"series": "exchange with a surface group, as the crystal changes (reaction: GeH₄(g) + H* → GeH₃* + H₂(g); face: (0001); cover of the other sites: H)", "what_changes": "the crystal", "about": "These values are gathered from the members' own records, and the series may have further members that aren't given here. A pair of members is compared in the methods that have both. The methods disagree on it if two put it in opposite orders, each by more than any stated margin, and it's otherwise too close to tell if one is within that margin. Signs are counted likewise. A percentage is null where the mean size is within the margin. Agreement between methods doesn't show that they're right.", "quantities": [{"quantity": "the barrier from the lowest earlier minimum on the surface to the saddle, in eV", "methods_and_checks": ["Plane-wave PAW DFT on slabs in the DFT code, with no zero-point terms. A learned potential proposed the structures, r²SCAN+rVV10 converged them, and any other method is a single point on those. This sort of step hasn't been checked against measurements. Where 17 of our saddles' energies from the gas were set against experiments, mostly for small molecules on silicon and metals, r²SCAN+rVV10 was off by 0.38 eV on average (70% of their mean size), and too low in 16. On the same structures the error was 0.30 eV (55%) in rev-vdW-DF2, 0.28 eV (51%) in RPBE. RPBE has no dispersion term, so can put a state that dispersion binds, as it does a large adsorbed molecule, far too high. The methods' agreement is therefore also counted without it."], "members": [{"member": "AlN, at a surface Al atom, with one top atom in four uncovered", "r²SCAN+rVV10": 0.95, "HSE06-D3(BJ)": 0.95, "rev-vdW-DF2": 0.94, "RPBE": 1.02, "ωB97M-V": 1.29}, {"member": "GaN, at a surface Ga atom, with one top atom in four uncovered", "r²SCAN+rVV10": 0.98, "HSE06-D3(BJ)": 1.01, "rev-vdW-DF2": 0.95, "RPBE": 1.08, "ωB97M-V": 1.32}, {"member": "InN, at a surface In atom, with one top atom in four uncovered", "r²SCAN+rVV10": 0.76, "HSE06-D3(BJ)": 0.83, "rev-vdW-DF2": 0.75, "RPBE": 0.9, "ωB97M-V": 1.14}], "agreement": {"margin": 0.03, "all methods but RPBE": {"on_each_member's_sign": {"agree": 3, "disagree": 0}, "on_each_pair's_order": {"agree": 2, "disagree": 0, "too_close_to_tell": 1}}, "all methods": {"on_each_member's_sign": {"agree": 3, "disagree": 0}, "on_each_pair's_order": {"agree": 2, "disagree": 0, "too_close_to_tell": 1}}, "HSE06-D3(BJ) against r²SCAN+rVV10": {"on_each_member's_sign": {"agree": 3, "disagree": 0}, "on_each_pair's_order": {"agree": 2, "disagree": 0, "too_close_to_tell": 1}, "mean_difference": 0.0333, "mean_absolute_difference_as_percent_of_the_mean_size": 3.7, "mean_absolute_difference_in_changes_between_members_as_percent_of_their_mean_size": 31.8}, "rev-vdW-DF2 against r²SCAN+rVV10": {"on_each_member's_sign": {"agree": 3, "disagree": 0}, "on_each_pair's_order": {"agree": 2, "disagree": 0, "too_close_to_tell": 1}, "mean_difference": -0.0167, "mean_absolute_difference_as_percent_of_the_mean_size": 1.9, "mean_absolute_difference_in_changes_between_members_as_percent_of_their_mean_size": 9.1}, "ωB97M-V against r²SCAN+rVV10": {"on_each_member's_sign": {"agree": 3, "disagree": 0}, "on_each_pair's_order": {"agree": 2, "disagree": 0, "too_close_to_tell": 1}, "mean_difference": 0.353, "mean_absolute_difference_as_percent_of_the_mean_size": 39.4, "mean_absolute_difference_in_changes_between_members_as_percent_of_their_mean_size": 18.2}, "RPBE against r²SCAN+rVV10": {"on_each_member's_sign": {"agree": 3, "disagree": 0}, "on_each_pair's_order": {"agree": 2, "disagree": 0, "too_close_to_tell": 1}, "mean_difference": 0.103, "mean_absolute_difference_as_percent_of_the_mean_size": 11.5, "mean_absolute_difference_in_changes_between_members_as_percent_of_their_mean_size": 31.8}}}, {"quantity": "the largest rise on the whole way from the reactants to the products, any desorption included, in eV", "methods_and_checks": ["Plane-wave PAW DFT on slabs in the DFT code, with no zero-point terms. A learned potential proposed the structures, r²SCAN+rVV10 converged them, and any other method is a single point on those. This sort of step hasn't been checked against measurements. Where 17 of our saddles' energies from the gas were set against experiments, mostly for small molecules on silicon and metals, r²SCAN+rVV10 was off by 0.38 eV on average (70% of their mean size), and too low in 16. On the same structures the error was 0.30 eV (55%) in rev-vdW-DF2, 0.28 eV (51%) in RPBE. RPBE has no dispersion term, so can put a state that dispersion binds, as it does a large adsorbed molecule, far too high. The methods' agreement is therefore also counted without it."], "members": [{"member": "AlN, at a surface Al atom, with one top atom in four uncovered", "r²SCAN+rVV10": 0.95, "HSE06-D3(BJ)": 0.95, "rev-vdW-DF2": 0.94, "RPBE": 1.02, "ωB97M-V": 1.29}, {"member": "GaN, at a surface Ga atom, with one top atom in four uncovered", "r²SCAN+rVV10": 0.98, "HSE06-D3(BJ)": 1.01, "rev-vdW-DF2": 0.95, "RPBE": 1.08, "ωB97M-V": 1.32}, {"member": "InN, at a surface In atom, with one top atom in four uncovered", "r²SCAN+rVV10": 0.76, "HSE06-D3(BJ)": 0.83, "rev-vdW-DF2": 0.75, "RPBE": 0.9, "ωB97M-V": 1.14}], "agreement": {"margin": 0.03, "all methods but RPBE": {"on_each_member's_sign": {"agree": 3, "disagree": 0}, "on_each_pair's_order": {"agree": 2, "disagree": 0, "too_close_to_tell": 1}}, "all methods": {"on_each_member's_sign": {"agree": 3, "disagree": 0}, "on_each_pair's_order": {"agree": 2, "disagree": 0, "too_close_to_tell": 1}}, "HSE06-D3(BJ) against r²SCAN+rVV10": {"on_each_member's_sign": {"agree": 3, "disagree": 0}, "on_each_pair's_order": {"agree": 2, "disagree": 0, "too_close_to_tell": 1}, "mean_difference": 0.0333, "mean_absolute_difference_as_percent_of_the_mean_size": 3.7, "mean_absolute_difference_in_changes_between_members_as_percent_of_their_mean_size": 31.8}, "rev-vdW-DF2 against r²SCAN+rVV10": {"on_each_member's_sign": {"agree": 3, "disagree": 0}, "on_each_pair's_order": {"agree": 2, "disagree": 0, "too_close_to_tell": 1}, "mean_difference": -0.0167, "mean_absolute_difference_as_percent_of_the_mean_size": 1.9, "mean_absolute_difference_in_changes_between_members_as_percent_of_their_mean_size": 9.1}, "ωB97M-V against r²SCAN+rVV10": {"on_each_member's_sign": {"agree": 3, "disagree": 0}, "on_each_pair's_order": {"agree": 2, "disagree": 0, "too_close_to_tell": 1}, "mean_difference": 0.353, "mean_absolute_difference_as_percent_of_the_mean_size": 39.4, "mean_absolute_difference_in_changes_between_members_as_percent_of_their_mean_size": 18.2}, "RPBE against r²SCAN+rVV10": {"on_each_member's_sign": {"agree": 3, "disagree": 0}, "on_each_pair's_order": {"agree": 2, "disagree": 0, "too_close_to_tell": 1}, "mean_difference": 0.103, "mean_absolute_difference_as_percent_of_the_mean_size": 11.5, "mean_absolute_difference_in_changes_between_members_as_percent_of_their_mean_size": 31.8}}}, {"quantity": "the saddle's energy from the gas, in eV", "methods_and_checks": ["Plane-wave PAW DFT on slabs in the DFT code, with no zero-point terms. A learned potential proposed the structures, r²SCAN+rVV10 converged them, and any other method is a single point on those. This sort of step hasn't been checked against measurements. Where 17 of our saddles' energies from the gas were set against experiments, mostly for small molecules on silicon and metals, r²SCAN+rVV10 was off by 0.38 eV on average (70% of their mean size), and too low in 16. On the same structures the error was 0.30 eV (55%) in rev-vdW-DF2, 0.28 eV (51%) in RPBE. RPBE has no dispersion term, so can put a state that dispersion binds, as it does a large adsorbed molecule, far too high. The methods' agreement is therefore also counted without it."], "members": [{"member": "AlN, at a surface Al atom, with one top atom in four uncovered", "r²SCAN+rVV10": -0.01, "HSE06-D3(BJ)": -0.12, "rev-vdW-DF2": 0.05, "RPBE": 0.65, "ωB97M-V": 0.29}, {"member": "GaN, at a surface Ga atom, with one top atom in four uncovered", "r²SCAN+rVV10": 0.32, "HSE06-D3(BJ)": 0.26, "rev-vdW-DF2": 0.38, "RPBE": 1.02, "ωB97M-V": 0.66}, {"member": "InN, at a surface In atom, with one top atom in four uncovered", "r²SCAN+rVV10": 0.22, "HSE06-D3(BJ)": 0.19, "rev-vdW-DF2": 0.28, "RPBE": 0.85, "ωB97M-V": 0.56}], "agreement": {"margin": 0.03, "all methods but RPBE": {"on_each_member's_sign": {"agree": 2, "disagree": 1}, "on_each_pair's_order": {"agree": 3, "disagree": 0}}, "all methods": {"on_each_member's_sign": {"agree": 2, "disagree": 1}, "on_each_pair's_order": {"agree": 3, "disagree": 0}}, "HSE06-D3(BJ) against r²SCAN+rVV10": {"on_each_member's_sign": {"agree": 2, "disagree": 0, "too_close_to_tell": 1}, "on_each_pair's_order": {"agree": 3, "disagree": 0}, "mean_difference": -0.0667, "mean_absolute_difference_as_percent_of_the_mean_size": 36.4, "mean_absolute_difference_in_changes_between_members_as_percent_of_their_mean_size": 24.2}, "rev-vdW-DF2 against r²SCAN+rVV10": {"on_each_member's_sign": {"agree": 2, "disagree": 0, "too_close_to_tell": 1}, "on_each_pair's_order": {"agree": 3, "disagree": 0}, "mean_difference": 0.06, "mean_absolute_difference_as_percent_of_the_mean_size": 32.7, "mean_absolute_difference_in_changes_between_members_as_percent_of_their_mean_size": 0.0}, "ωB97M-V against r²SCAN+rVV10": {"on_each_member's_sign": {"agree": 2, "disagree": 0, "too_close_to_tell": 1}, "on_each_pair's_order": {"agree": 3, "disagree": 0}, "mean_difference": 0.327, "mean_absolute_difference_as_percent_of_the_mean_size": 178.2, "mean_absolute_difference_in_changes_between_members_as_percent_of_their_mean_size": 12.1}, "RPBE against r²SCAN+rVV10": {"on_each_member's_sign": {"agree": 2, "disagree": 0, "too_close_to_tell": 1}, "on_each_pair's_order": {"agree": 3, "disagree": 0}, "mean_difference": 0.663, "mean_absolute_difference_as_percent_of_the_mean_size": 361.8, "mean_absolute_difference_in_changes_between_members_as_percent_of_their_mean_size": 21.2}}}, {"quantity": "the adsorption energy, in eV", "methods_and_checks": ["Plane-wave PAW DFT on slabs in the DFT code, with no zero-point terms. A learned potential proposed the structures, r²SCAN+rVV10 converged them, and any other method is a single point on those. This sort of step hasn't been checked against measurements. Where 17 of our saddles' energies from the gas were set against experiments, mostly for small molecules on silicon and metals, r²SCAN+rVV10 was off by 0.38 eV on average (70% of their mean size), and too low in 16. On the same structures the error was 0.30 eV (55%) in rev-vdW-DF2, 0.28 eV (51%) in RPBE. RPBE has no dispersion term, so can put a state that dispersion binds, as it does a large adsorbed molecule, far too high. The methods' agreement is therefore also counted without it."], "members": [{"member": "AlN, at a surface Al atom, with one top atom in four uncovered", "r²SCAN+rVV10": -0.96, "HSE06-D3(BJ)": -1.07, "rev-vdW-DF2": -0.89, "RPBE": -0.37, "ωB97M-V": -1.0}, {"member": "GaN, at a surface Ga atom, with one top atom in four uncovered", "r²SCAN+rVV10": -0.66, "HSE06-D3(BJ)": -0.75, "rev-vdW-DF2": -0.57, "RPBE": -0.06, "ωB97M-V": -0.67}, {"member": "InN, at a surface In atom, with one top atom in four uncovered", "r²SCAN+rVV10": -0.55, "HSE06-D3(BJ)": -0.65, "rev-vdW-DF2": -0.47, "RPBE": -0.05, "ωB97M-V": -0.58}], "agreement": {"margin": 0.03, "all methods but RPBE": {"on_each_member's_sign": {"agree": 3, "disagree": 0}, "on_each_pair's_order": {"agree": 3, "disagree": 0}}, "all methods": {"on_each_member's_sign": {"agree": 3, "disagree": 0}, "on_each_pair's_order": {"agree": 2, "disagree": 0, "too_close_to_tell": 1}}, "HSE06-D3(BJ) against r²SCAN+rVV10": {"on_each_member's_sign": {"agree": 3, "disagree": 0}, "on_each_pair's_order": {"agree": 3, "disagree": 0}, "mean_difference": -0.1, "mean_absolute_difference_as_percent_of_the_mean_size": 13.8, "mean_absolute_difference_in_changes_between_members_as_percent_of_their_mean_size": 4.9}, "rev-vdW-DF2 against r²SCAN+rVV10": {"on_each_member's_sign": {"agree": 3, "disagree": 0}, "on_each_pair's_order": {"agree": 3, "disagree": 0}, "mean_difference": 0.08, "mean_absolute_difference_as_percent_of_the_mean_size": 11.1, "mean_absolute_difference_in_changes_between_members_as_percent_of_their_mean_size": 4.9}, "ωB97M-V against r²SCAN+rVV10": {"on_each_member's_sign": {"agree": 3, "disagree": 0}, "on_each_pair's_order": {"agree": 3, "disagree": 0}, "mean_difference": -0.0267, "mean_absolute_difference_as_percent_of_the_mean_size": 3.7, "mean_absolute_difference_in_changes_between_members_as_percent_of_their_mean_size": 7.3}, "RPBE against r²SCAN+rVV10": {"on_each_member's_sign": {"agree": 3, "disagree": 0}, "on_each_pair's_order": {"agree": 2, "disagree": 0, "too_close_to_tell": 1}, "mean_difference": 0.563, "mean_absolute_difference_as_percent_of_the_mean_size": 77.9, "mean_absolute_difference_in_changes_between_members_as_percent_of_their_mean_size": 24.4}}}, {"quantity": "the reaction energy, in eV", "methods_and_checks": ["Plane-wave PAW DFT on slabs in the DFT code, with no zero-point terms. A learned potential proposed the structures, r²SCAN+rVV10 converged them, and any other method is a single point on those. This sort of step hasn't been checked against measurements. Where 17 of our saddles' energies from the gas were set against experiments, mostly for small molecules on silicon and metals, r²SCAN+rVV10 was off by 0.38 eV on average (70% of their mean size), and too low in 16. On the same structures the error was 0.30 eV (55%) in rev-vdW-DF2, 0.28 eV (51%) in RPBE. RPBE has no dispersion term, so can put a state that dispersion binds, as it does a large adsorbed molecule, far too high. The methods' agreement is therefore also counted without it."], "members": [{"member": "AlN, at a surface Al atom, with one top atom in four uncovered", "r²SCAN+rVV10": -0.77, "HSE06-D3(BJ)": -0.92, "rev-vdW-DF2": -0.77, "RPBE": -0.36, "ωB97M-V": -0.76}, {"member": "GaN, at a surface Ga atom, with one top atom in four uncovered", "r²SCAN+rVV10": -0.43, "HSE06-D3(BJ)": -0.54, "rev-vdW-DF2": -0.43, "RPBE": 0.03, "ωB97M-V": -0.39}, {"member": "InN, at a surface In atom, with one top atom in four uncovered", "r²SCAN+rVV10": -0.64, "HSE06-D3(BJ)": -0.73, "rev-vdW-DF2": -0.62, "RPBE": -0.24, "ωB97M-V": -0.61}], "agreement": {"margin": 0.03, "all methods but RPBE": {"on_each_member's_sign": {"agree": 3, "disagree": 0}, "on_each_pair's_order": {"agree": 3, "disagree": 0}}, "all methods": {"on_each_member's_sign": {"agree": 2, "disagree": 0, "too_close_to_tell": 1}, "on_each_pair's_order": {"agree": 3, "disagree": 0}}, "HSE06-D3(BJ) against r²SCAN+rVV10": {"on_each_member's_sign": {"agree": 3, "disagree": 0}, "on_each_pair's_order": {"agree": 3, "disagree": 0}, "mean_difference": -0.117, "mean_absolute_difference_as_percent_of_the_mean_size": 19.0, "mean_absolute_difference_in_changes_between_members_as_percent_of_their_mean_size": 17.6}, "rev-vdW-DF2 against r²SCAN+rVV10": {"on_each_member's_sign": {"agree": 3, "disagree": 0}, "on_each_pair's_order": {"agree": 3, "disagree": 0}, "mean_difference": 0.00667, "mean_absolute_difference_as_percent_of_the_mean_size": 1.1, "mean_absolute_difference_in_changes_between_members_as_percent_of_their_mean_size": 5.9}, "ωB97M-V against r²SCAN+rVV10": {"on_each_member's_sign": {"agree": 3, "disagree": 0}, "on_each_pair's_order": {"agree": 3, "disagree": 0}, "mean_difference": 0.0267, "mean_absolute_difference_as_percent_of_the_mean_size": 4.3, "mean_absolute_difference_in_changes_between_members_as_percent_of_their_mean_size": 8.8}, "RPBE against r²SCAN+rVV10": {"on_each_member's_sign": {"agree": 2, "disagree": 0, "too_close_to_tell": 1}, "on_each_pair's_order": {"agree": 3, "disagree": 0}, "mean_difference": 0.423, "mean_absolute_difference_as_percent_of_the_mean_size": 69.0, "mean_absolute_difference_in_changes_between_members_as_percent_of_their_mean_size": 17.6}}}]}